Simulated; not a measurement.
{"formula": "Sr2Pd3Bi3", "space_group": "Immm", "property": "relaxed structure and formation energy", "method": {"name": "r²SCAN+rVV10", "program": "dft"}, "notes": ["A learned potential took the relaxation's first steps, and DFT finished it. No distortion of lower symmetry was looked for, except any that an order of spins or orbitals brings, so the crystal may be unstable against one.", "The hull is built from a list of measured and predicted phases of these elements, in the same method. Most of those were relaxed by a learned potential and then loosely by DFT, which in a few left the potential's cell as it was.", "In our tests the cohesive energies of 22 transition metals missed by 0.4 eV per atom on average, and a compound carries its elements' errors in proportion.", "Without spin–orbit coupling, which lowers free atoms of Tl, Pb, Bi and Po, the cohesive energy is too high.", "The states at the Fermi level are averaged over about 0.1 eV.", "A label such as Sr1 counts that element's sites, in the structure's order.", "The formation energy is relative to fcc Sr (ferromagnetic in r²SCAN+rVV10, unlike the real metal; the moments lower that metal by about 8 meV per Sr atom), fcc Pd (ferromagnetic in r²SCAN+rVV10, unlike the real metal; the moments lower that metal by about 10 meV per Pd atom) and rhombohedral Bi.", "Our list of phases has no other structure of this formula, so none was compared."], "structure": {"cell": {"a": 4.569, "b": 4.776, "c": 39.057}, "sites": [["Sr", "4i", 0, 0, 0.1756], ["Sr", "4j", 0.5, 0, 0.4326], ["Pd", "2a", 0, 0, 0], ["Pd", "2c", 0.5, 0.5, 0], ["Pd", "4j", 0.5, 0, 0.1091], ["Pd", "4j", 0.5, 0, 0.2472], ["Bi", "4i", 0, 0, 0.2854], ["Bi", "4i", 0, 0, 0.3632], ["Bi", "4j", 0.5, 0, 0.0406]], "relaxed_in": "r²SCAN+rVV10", "before_relaxation": {"source": "a guess, made by putting other elements into another crystal's structure, and relaxing or resizing it with learned potentials", "space_group": "Immm", "cell": {"a": 4.609, "b": 4.769, "c": 39.464}, "sites": [["Sr", "4i", 0, 0, 0.1768], ["Sr", "4j", 0.5, 0, 0.4307], ["Pd", "2a", 0, 0, 0], ["Pd", "2c", 0.5, 0.5, 0], ["Pd", "4j", 0.5, 0, 0.1081], ["Pd", "4j", 0.5, 0, 0.2479], ["Bi", "4i", 0, 0, 0.2849], ["Bi", "4i", 0, 0, 0.3628], ["Bi", "4j", 0.5, 0, 0.0403]]}}, "values": {"formation_energy_eV_per_atom": -0.66, "energy_above_hull_meV_per_atom": 50, "cohesive_energy_eV_per_atom": 3.77, "band_gap_eV": 0.0, "states_at_fermi_level_per_eV_per_atom": 0.3, "unenhanced_sommerfeld_coefficient_mJ_per_K2_per_mol_of_atoms": 0.71, "density_g_per_cm3": 8.74, "volume_Å3_per_atom": 26.63, "magnetic_order": "none", "formation_energy_with_spin_orbit_eV_per_atom": -0.625, "band_gap_with_spin_orbit_eV": 0.0, "states_at_fermi_level_with_spin_orbit_per_eV_per_atom": 0.29, "dimensions_of_bonding": 3, "is_polar": false, "nearest_neighbours_Å": {"Pd–Bi": 2.62, "Sr–Pd": 3.46, "Sr–Bi": 3.47}, "neighbours": {"Sr1": "6 Pd (2 at 3.46, 2 at 3.61 and 2 at 3.85 Å) and 8 Bi at 3.64 Å [1 more Bi at 4.29 Å]", "Sr2": "6 Bi (4 at 3.47 and 2 at 3.54 Å) and 8 Pd (2 at 3.49, 2 at 3.56 and 4 at 3.68 Å)", "Pd1": "4 Bi at 2.78 Å, 4 Pd at 3.30 Å and 4 Sr at 3.56 Å", "Pd2": "4 Bi at 2.87 Å, 4 Pd at 3.30 Å and 4 Sr at 3.49 Å", "Pd3": "3 Bi (2 at 2.62 and 1 at 2.68 Å) and 6 Sr (2 at 3.46 and 4 at 3.68 Å)", "Pd4": "4 Bi (2 at 2.71 and 2 at 2.73 Å), 4 Pd at 3.31 Å and 4 Sr (2 at 3.61 and 2 at 3.85 Å)", "Bi1": "4 Pd (2 at 2.71 and 2 at 2.73 Å), 1 Bi at 3.04 Å and 4 Sr at 3.64 Å [1 more Sr at 4.29 Å]", "Bi2": "2 Pd at 2.62 Å (131° apart), 1 Bi at 3.04 Å and 6 Sr (2 at 3.54 and 4 at 3.64 Å)", "Bi3": "5 Pd (1 at 2.68, 2 at 2.78 and 2 at 2.87 Å), 1 Bi at 3.17 Å and 4 Sr at 3.47 Å"}, "lowest_mixture_of_other_formulas": [{"formula": "SrPd2Bi2", "space_group": "P2_1/m", "share_of_atoms": 0.625, "formation_energy_eV_per_atom": -0.637, "structure_is_from": "the Materials Project"}, {"formula": "SrPdBi", "space_group": "Pnma", "share_of_atoms": 0.375, "formation_energy_eV_per_atom": -0.833, "structure_is_by_analogy": true}], "energy_above_that_mixture_meV_per_atom": 50}, "notes_on_the_results": {"notes": ["The values with spin–orbit coupling rest on a further run, with no atom moved. All the others leave it out. In our tests on four compounds of Pb, formation energies lay 0.12 eV per atom below measured enthalpies on average without the coupling, and 0.03 below with it. The coupling's change in the states at the Fermi level is only rough, above all near a band's edge, since its tetrahedra aren't corrected for the bands' curvature.", "The relaxed crystal is itself among the listed phases, one built by analogy with a form of Sr₂Pd₃P₃.", "No lower state came from starting with parallel spins.", "Its electrons could fill whole bands, but these overlap the next by at least 1.95 eV."], "on_the_method": {"known_error": "On compounds with a large volume per atom in our tests, it missed measured formation enthalpies by 0.06 eV per atom and volumes by 1.7% on average. Its competing phases and elements may have used any of our builds. Put on one zero, their energies agreed within 0.13 meV per atom in nine of ten, but about one magnetic run in fifty ended in another state."}}, "run_times": {"relaxation_and_ground_state": ["The learned potential PET-MAD, first guess at the structure, which DFT may not use (16 atoms): 14 s on 4 vCPUs (AMD EPYC).", "r²SCAN+rVV10 single point, 2 runs (16 atoms): 22 s (25 k-points, spin-polarised) and 24 s (81 k-points, light settings) on 4 vCPUs (Intel Xeon).", "r²SCAN+rVV10 single point, 3 runs (16 atoms): from 15 s (81 k-points, spin-polarised, light settings) to 38 s (256 k-points) on 16 vCPUs (Intel Xeon), summing to 69 s.", "r²SCAN+rVV10 relaxation (16 atoms, 120 k-points, 5 steps): 23 s on 16 vCPUs (Intel Xeon).", "r²SCAN+rVV10 single point with band energies (16 atoms, 144 k-points, bands at 127 k-points): 55 s on 16 vCPUs (Intel Xeon).", "r²SCAN+rVV10 single point with density of states (16 atoms, 49 k-points, 392-point k-mesh for the density of states): 41 s on 16 vCPUs (Intel Xeon).", "r²SCAN+rVV10+SOC single point with density of states (16 atoms, 49 k-points, 392-point k-mesh for the density of states): 1.8 min on 16 vCPUs (Intel Xeon).", "Together these used 83 vCPU-minutes."]}}